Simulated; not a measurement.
{"formula": "TmOI", "space_group": "P4/nmm", "property": "self-trapping of a carrier as a small polaron", "of": {"carrier": "electron"}, "method": {"name": "r²SCAN+rVV10 supercell at one k-point, searched from several distortions in PBEsol, with the carrier's self-interaction avoided by taking its energy from an orbital of the distorted, neutral cell and its forces from a run with a twentieth of it", "program": "VASP 6.6.1, with our DFT code for the permittivities", "known_error": "In 34 cases in oxides and halides, of which only three were free holes, it agreed with measurement on whether a carrier traps itself."}, "notes": ["A starting distortion around a single atom was calculated for Tm, and for no other element. The 4f shell of Tm is frozen, so the electron can't go into it here. If it does in the real crystal, it is trapped more deeply.", "The values leave out spin–orbit coupling.", "The remaining notes are on the crystal's structure and ground state.", "Tm is calculated as trivalent, with its 4f electrons held in the core, so their moment and levels are left out. Its PAW file is pslibrary's, regenerated with an added f projector that was set by agreement with VASP.", "Tm's empty 4f level may really lie below the conduction band, and narrow the gap.", "The gap in r²SCAN+rVV10 is usually too narrow, unless a real 4f level lies inside it.", "With spin–orbit coupling a gap in r²SCAN+rVV10 is usually too narrow, so it needn't be nearer the real one than the gap without.", "The ground state's values with spin–orbit coupling are our DFT code's without it, plus the changes that VASP finds in r²SCAN, since our DFT code can't add it with our PAW files that hold 4f electrons in the core."], "caution": "The crystal's structure or ground state is in some doubt; see the notes after the results.", "structure": {"origin_choice": 2, "cell": {"a": 3.85, "c": 9.156}, "sites": [["Tm", "2c", 0.25, 0.25, 0.1155], ["O", "2a", 0.75, 0.25, 0], ["I", "2c", 0.25, 0.25, 0.6786]], "relaxed_in": "r²SCAN+rVV10", "starting_structure": "a measured one from the Crystallography Open Database"}, "values": {"trapping_energy_eV": 0.0}, "ground_state": {"method": "r²SCAN+rVV10", "program": "our DFT code", "energy_above_hull_meV_per_atom": 0, "magnetic_order_without_4f_moments": "none"}, "notes_on_the_results": {"notes": ["The supercell has 48 atoms, and its images lie 10.9 Å apart. In that cell, at one mean-value k-point, away from Γ, VASP relaxed two starting distortions with PBEsol, in which none bound the electron, and then the likeliest of them with r²SCAN+rVV10. In r²SCAN+rVV10, at that k-point, the undistorted cell's lowest empty orbital is 87% on Tm and 10% on I, counting only what lies within spheres about the atoms, which would miss much of it if it is s-like.", "No self-trapped electron was found. From the likeliest starting structure it spread too far to count as localised in both functionals, even when the forces that it exerts on the atoms were artificially increased. So the trapping energy is given as 0. A large polaron, wider than the cell, isn't ruled out.", "The remaining notes are on the crystal's structure and ground state.", "Learned potentials relaxed some other structures of this formula and put them higher, and DFT didn't calculate them, so one may still be lower.", "The ground state's band edges weren't searched for again with spin–orbit coupling, so its gap with that may be too wide."]}, "run_times": {"this_property": ["Our DFT code, r²SCAN single point, 2 runs (6 atoms): 8 s (294 k-points) and 10 s (72 k-points) on 4 vCPUs (Intel Xeon).", "Our DFT code, r²SCAN single point with band energies, 2 runs (6 atoms, 72 k-points): 6 s (bands at 13 k-points) and 8 s (bands at 65 k-points) on 4 vCPUs (Intel Xeon).", "Our DFT code, r²SCAN DFPT Γ-point phonons, permittivity and Born charges with their ground state (6 atoms, 72 k-points, 480-point k-mesh for the field's response in a reduced basis, 1,536-point k-mesh for the sum of the electric susceptibility): 11 min on 4 vCPUs (Intel Xeon).", "pydefect, finite-size charge corrections, 2 runs: 2 to 3 s each on 4 vCPUs (AMD EPYC)."]}}